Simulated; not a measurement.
{"formula": "ScRhAgAu", "space_group": "Pmmm", "property": "optical response and colour of a metal", "method": {"name": "r²SCAN", "program": "dft", "known_error": "In our tests on 21 metals, its reflectance near 633 nm missed the measured one by 4 percentage points in the median, but by 19 to 28 in copper, TiN and AuAl₂, and in an earlier test by 38 in VN."}, "notes": ["The spectrum is that of independent particles, without local fields or spin–orbit coupling. The free electrons' damping isn't calculated, but taken as 0.1 eV. The transitions between bands are smeared by 0.1 eV, and their lifetimes, which would smooth peaks and dips, are left out.", "A reflectance is a flat surface's at normal incidence, and the colour is that of its mirror reflection in daylight. They and ε are means over polarisations. The film is free-standing and has that mean ε, and the sunlight is AM1.5G. The sphere is far smaller than the wavelength, and a value for a range is a mean over photon energy.", "r²SCAN puts the filled d bands of Ag and Au too high, so any transitions from them begin too low, in a true metal by some tenths of an eV.", "The lowest plasmon is taken as the first energy at which ε₁ rises through zero with an ε₂ under 2, or under 5 if that zero is sharp. The strongest peak of energy loss can lie far higher. Over 8 eV ε₁ often grazes zero, so the plasmon can be many eV wide, and another zero could have counted. Its energy hasn't been tested against measurement."], "structure": {"cell": {"a": 3.873, "b": 3.982, "c": 4.289}, "sites": [["Sc", "1a", 0, 0, 0], ["Rh", "1f", 0.5, 0.5, 0], ["Ag", "1g", 0, 0.5, 0.5], ["Au", "1d", 0.5, 0, 0.5]], "relaxed_in": "r²SCAN", "starting_structure": "a calculated one from the Alexandria database"}, "values": {"unscreened_plasma_energy_of_free_electrons_eV": 3.22, "least_unscreened_plasma_energy_over_polarisations_eV": 2.99, "polarisation_of_plasmon_and_onset": "along b", "lowest_plasmon_eV": 9.93, "interband_onset_eV": null, "reflectance_percent": {"450 nm": 61, "550 nm": 63, "633 nm": 62, "650 nm": 62}, "permittivity_at_633_nm": {"ε1": 4.3, "ε2": 38}, "interband_ε2": {"0.5 eV": 6.1, "0.75 eV": 10, "1 eV": 22, "1.25 eV": 35, "1.5 eV": 51, "2 eV": 38, "3 eV": 18, "5 eV": 5.9}, "colour_CIELAB": {"L*": 83, "a*": -1, "b*": 1, "C*": 1}, "sunlight_absorbed_by_an_opaque_piece_percent": 40, "daylight_through_a_10_nm_film_percent": 12, "width_of_hyperbolic_range_eV": 0.0, "absorption_of_a_small_sphere_in_water_um2_per_um3": {"400 to 700 nm": 9.9, "700 to 1350 nm": 2.2}, "mean_interband_ε2_from_800_to_2500_nm": 25}, "ground_state": {"method": "r²SCAN", "program": "dft", "energy_above_hull_meV_per_atom": 37, "magnetic_order": "none"}, "notes_on_the_results": {"notes": ["The free electrons' plasma energy is 3.22 eV (3.3 along a, 3.4 along b and 3.0 along c). The plasmon is given for light polarised along b, where the crystal conducts best. That polarisation's ε₁ first rises through zero at 0.51 eV, but with an ε₂ of 14 that is too damped to count as a plasmon. The lowest zero that is sharp, or has little loss, is the plasmon at 9.93 eV.", "Up to 8 eV, the mean ε₂ of the transitions between bands has a local peak of 51 at 1.5 eV. For light polarised along b, the ε₂ of the transitions between bands is already over 1 at 0.3 eV, the lowest energy that is looked at, so no onset is given. A clear window, in which it stays under 1 just above the plasmon, is looked for only where the plasmon lies under 5 eV.", "At 633 nm, depending on the polarisation, it reflects 64% along a, 60% along b and 63% along c, a contrast of 4 points.", "The absorption of a small sphere of it in water has no strong, clear peak between 0.5 and 5 eV, but rises to 84 μm² per μm³ by 5 eV. The sphere's plasmon needs ε₁ near −3.5 and a small ε₂.", "From 5.51 eV to 6.89 eV, ε₁ is negative for one polarisation and positive for another, and that is the widest of several such stretches. But to count as hyperbolic it has to be larger in size than ε₂ in both, and no such range is 0.05 eV wide. Within that stretch it comes nearest at 5.80 eV, where ε is −2.8 + 4.8i along a, −2.5 + 4.3i along b and 1.5 + 4.1i along c."]}, "run_times": {"this_property": ["r²SCAN single point with independent-particle optics (4 atoms, 896 k-points, 448-point k-mesh for the optics, 65 bands, k·p interpolation between the k-points): 40 s on 4 vCPUs (AMD EPYC)."]}}